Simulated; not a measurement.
{"formula": "GdYAg2O4", "space_group": "P-3m1", "property": "Bader charges", "method": {"name": "r²SCAN, with Bader's analysis of the density", "program": "our DFT code", "known_error": "In our tests on over 100 crystals, our DFT code's and VASP's mean charges of an element differed by 0.01 e in the median, and by about 0.3 e at most, in perchlorates, where our DFT code's match a calculation with all the electrons."}, "notes": ["A Bader charge is not an oxidation state: in a salt it's usually smaller, and in an alloy it also counts how the atoms share the space.", "Our own script averages the atoms' charges, and gives any maximum of the density on a bond between two like atoms of a non-metal or metalloid to those atoms.", "The remaining notes are on the crystal's structure and ground state.", "The gap in r²SCAN is typically 20 to 30% too narrow, by our tests.", "r²SCAN can choose the wrong magnetic order, or give one to a crystal that really has none."], "structure": {"cell": {"a": 3.542, "c": 12.411}, "sites": [["Ag", "2d", "1/3", "2/3", 0.2517], ["Gd", "1a", 0, 0, 0], ["Y", "1b", 0, 0, 0.5], ["O", "2d", "1/3", "2/3", 0.0861], ["O", "2d", "1/3", "2/3", 0.4174]], "relaxed_in": "r²SCAN", "starting_structure": "a calculated one from the Open Quantum Materials Database"}, "values": {"mean_charges_e": {"Ag": 0.48, "Gd": 2.13, "Y": 2.23, "O": -1.33}, "mean_basin_volumes_Å3": {"Ag": 24.3, "Gd": 14.7, "Y": 12.8, "O": 14.7}}, "ground_state": {"method": "r²SCAN", "program": "our DFT code", "energy_above_hull_meV_per_atom": 4, "magnetic_order": "antiferromagnetic"}, "run_times": {"this_property": ["Our DFT code, r²SCAN single point with Bader charges (16 atoms, 162 k-points, spin-polarised): 72 s on 16 vCPUs (Intel Xeon)."]}}